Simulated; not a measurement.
{"formula": "Ba3SbAs", "space_group": "P2_1/c", "property": "Bader charges", "method": {"name": "r²SCAN+rVV10, with Bader's analysis of the density", "program": "our DFT code", "known_error": "In our tests on over 100 crystals, our DFT code's and VASP's mean charges of an element differed by 0.01 e in the median, and by about 0.3 e at most, in perchlorates, where our DFT code's match a calculation with all the electrons."}, "notes": ["A Bader charge is not an oxidation state: in a salt it's usually smaller, and in an alloy it also counts how the atoms share the space.", "Our own script averages the atoms' charges, and gives any maximum of the density on a bond between two like atoms of a non-metal or metalloid to those atoms.", "The values leave out spin–orbit coupling.", "The remaining notes are on the crystal's structure and ground state.", "Without spin–orbit coupling, a narrow gap in r²SCAN+rVV10 of a compound of Sb, Te, Hg or Tl can be too wide as well as too narrow."], "values": {"mean_charges_e": {"Ba": 1.25, "Sb": -1.88, "As": -1.88}, "mean_basin_volumes_Å3": {"Ba": 32.4, "Sb": 59.0, "As": 47.6}}, "structure": {"cell": {"a": 9.745, "b": 9.064, "c": 9.367, "beta": 99.86}, "sites": [["Ba", "4e", 0.0514, 0.0044, 0.2218], ["Ba", "4e", 0.2666, 0.1125, 0.5823], ["Ba", "4e", 0.3735, 0.7071, 0.4804], ["Sb", "4e", 0.4091, 0.0651, 0.2639], ["As", "4e", 0.0625, 0.7168, 0.0168]], "relaxed_in": "r²SCAN+rVV10", "starting_structure": "a calculated one from the Alexandria database"}, "ground_state": {"method": "r²SCAN+rVV10", "program": "our DFT code", "energy_above_hull_meV_per_atom": 28, "magnetic_order": "none"}, "run_times": {"this_property": ["Our DFT code, r²SCAN+rVV10 single point with Bader charges (20 atoms, 54 k-points): 34 s on 16 vCPUs (AMD EPYC)."]}}